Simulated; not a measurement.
{"material": "amorphous SiO₂/largely crystalline HfO₂ with an oxide layer of 75% Pm and 25% Eu", "family": "dipole layers between amorphous silica and largely crystalline hafnia", "design": {"dopant": "Eu", "codopant": "Pm", "share": 75}, "added_cations_1e14_per_cm2": {"Eu": 1.81, "Pm": 5.44}, "method": "Learned potentials made this structure. NEP89 quenched the two films, and PET-MAD relaxed them, and then, with every mass set to 25 u, melted the middle of the stack at 5000 K, held it at 3200 K for 4.5 ps, cooled it to 1400 K in 9 ps and then to 100 K, and relaxed it. r²SCAN in VASP at 420 eV (PAW, Γ point, dipole correction) then relaxed it for up to 12 steps, towards 0.12 eV/Å. Atoms tagged 0 stayed where the potentials put them, and those tagged 2 moved as one body. A threshold shift is the vacuum step of a blank, which is the same stack with a layer of HfO₂, less this stack's. The learned potential is poor for open 4f shells, so it melted Y in place of Eu, and only the DFT relaxation tells the two apart. There Eu is trivalent, with its 4f electrons held in the core, so their levels are left out of the gap. The learned potential is poor for open 4f shells, so it melted La in place of Pm, and only the DFT relaxation tells the two apart. There Pm is trivalent, with its 4f electrons held in the core, so their levels are left out of the gap. Our DFT code has no PAW file of Eu, Gd or Yb with 4f in the core, so VASP calculated these cells. The undoped ones are our DFT code's.", "check_against_measurements": "This method missed its check: for six elements, differences between mean shifts were 0.32 V off, where 0.25 was allowed and predicting no change gives 0.44. That supports a large change's direction, and not its size. The other quantities are unchecked. No measured shift was compared for Eu. No measured shift was compared for Pm.", "limits": "There is no silicon channel, gate metal or fixed charge, and the layer was put at the interface by hand. The potentials have no explicit long-range electrostatics. PET-MAD's energies favour large dipoles more than r²SCAN's do, so it probably exaggerates differences between layers. The slab's free faces can set its gap. The melt's height is fixed by an assumed volume for each oxide, which the added thickness mostly repeats.", "note": "This is one small glass. Its step scatters from glass to glass by 0.6 to 1.2 V, depending on the layer, so only the mean of many is a prediction. A state's shares are of its weight inside VASP's PAW spheres, and another division would give other shares.", "caution": "Some of these results are doubtful; see the notes after them.", "zero_of_the_shifts": "The blank only adds HfO₂ to HfO₂, which should shift nothing, yet its vacuum step lies 0.26 ± 0.05 V from that of the stack with no layer, for an unknown cause. So the zero of these shifts is unsure by about that much, and those from the blank were mostly more negative than the measured ones.", "threshold_shift_of_all_cells_V": {"mean": -0.5, "standard_error": 0.063, "cells": 128, "mean_from_the_stack_with_no_layer": -0.236}, "r2SCAN": {"vacuum_step_hafnia_less_silica_eV": -0.344, "slab_gap_eV": 4.204, "highest_filled_state_shares": {"O": 0.95, "Si": 0.0, "Hf": 0.05, "Pm": 0.0, "Eu": 0.0}, "lowest_empty_state_shares": {"O": 0.32, "Si": 0.08, "Hf": 0.3, "Pm": 0.18, "Eu": 0.11}, "threshold_shift_V": -0.54, "largest_force_left_eV_per_angstrom": 0.288, "dopants": {"Eu": {"effective_coordination_number": 5.36, "oxygen_bond_angstrom": 2.315, "share_of_its_oxygens_on_Si": 0.0, "share_of_its_oxygens_on_Hf": 0.91}, "Pm": {"effective_coordination_number": 4.76, "oxygen_bond_angstrom": 2.337, "share_of_its_oxygens_on_Si": 0.57, "share_of_its_oxygens_on_Hf": 0.48}}, "Si_O_Si_bridges": 42, "oxygens_on_one_Si": 12, "O_O_bonds": 0}, "structure_from_the_learned_potentials": {"cell_angstrom": [10.5, 10.5, 29.0], "elements": "O Si O O O O Si O O O Si O O Si O O Si Si Si O O Si O O O Si Si O Si O O O Si O O Si Si O O Si O Si O Si O O O O Si Si O O Si O O Si O O Si O O O O O O O Si O O O Si O O O Hf O O O O O Hf O O Hf O O Hf O O O Hf O O O Hf O O O Hf O Hf O O O O O O O O O O O Hf O O Hf Hf Hf O O Hf O O Hf Hf Hf Hf Hf Hf Hf O O O Hf Hf Hf O O O O O O Hf O Pm O Pm O O O Pm O Pm O O Eu O O O Pm O Pm O Eu", "tags": "01001000101100110111010010110011010010011000100000010010000101110110111111221222111211221221211221211122211212222211212222212122211111112111121211111111111111111111", "positions_angstrom": [[7.891, 5.193, 6.186], [8.654, 1.91, 11.092], [6.822, 0.282, 7.916], [1.609, 0.13, 7.866], [1.7, 2.146, 10.055], [0.536, 1.276, 5.745], [8.693, 3.921, 6.85], [8.406, 7.182, 7.887], [3.604, 8.544, 11.786], [0.491, 7.145, 7.779], [8.852, 4.696, 9.941], [7.86, 1.794, 9.691], [2.058, 3.404, 5.236], [9.74, 7.282, 8.826], [9.762, 6.078, 9.98], [6.876, 8.704, 9.893], [4.563, 2.6, 8.124], [2.174, 8.236, 11.07], [1.591, 5.057, 15.588], [7.366, 5.144, 10.268], [5.439, 8.671, 7.619], [10.376, 10.113, 10.187], [3.94, 5.146, 5.097], [1.858, 6.798, 5.506], [2.454, 4.825, 9.479], [4.308, 0.776, 5.796], [5.9, 5.487, 10.828], [1.361, 9.671, 10.719], [6.03, 9.64, 8.77], [7.02, 7.79, 5.713], [6.072, 9.321, 12.463], [8.926, 6.951, 17.451], [7.302, 1.797, 8.182], [9.762, 8.74, 9.568], [4.41, 7.724, 5.351], [0.564, 7.515, 6.183], [6.924, 8.254, 11.475], [9.622, 7.086, 5.555], [4.414, 2.258, 5.047], [2.685, 3.432, 10.3], [9.588, 0.505, 11.37], [1.221, 1.483, 8.668], [6.127, 2.892, 8.222], [3.434, 6.524, 5.833], [4.678, 6.788, 18.231], [3.928, 3.719, 7.17], [5.436, 10.142, 5.438], [4.317, 1.161, 7.388], [8.194, 6.815, 6.307], [3.628, 3.622, 5.581], [8.135, 2.38, 6.898], [5.423, 4.292, 11.767], [0.884, 2.815, 6.165], [3.536, 6.479, 7.443], [10.274, 0.858, 9.109], [1.424, 10.497, 6.244], [8.848, 4.271, 8.411], [2.868, 0.084, 5.508], [5.616, 8.594, 6.002], [9.332, 3.456, 10.941], [0.703, 9.109, 5.926], [6.091, 6.858, 11.702], [2.884, 3.508, 11.857], [5.178, 0.07, 9.827], [10.112, 3.799, 6.077], [4.056, 2.752, 9.644], [3.352, 6.151, 9.036], [1.507, 2.741, 7.681], [4.84, 5.861, 9.641], [8.366, 8.208, 12.197], [4.503, 9.193, 12.972], [2.609, 7.428, 9.719], [7.612, 0.303, 15.61], [4.003, 0.228, 13.123], [10.099, 0.721, 22.423], [8.352, 10.105, 22.137], [10.035, 0.957, 20.3], [6.6, 9.783, 23.948], [8.35, 7.381, 21.944], [8.347, 2.132, 21.937], [1.649, 7.604, 19.923], [2.996, 0.829, 16.021], [3.124, 6.121, 20.324], [4.849, 8.636, 23.526], [8.355, 4.371, 17.844], [8.274, 1.128, 18.301], [1.348, 8.637, 23.529], [1.348, 4.859, 22.139], [1.386, 5.043, 13.978], [4.848, 10.106, 22.134], [8.348, 3.383, 23.523], [6.019, 3.546, 19.728], [8.35, 4.856, 22.137], [4.19, 8.365, 14.343], [7.734, 5.73, 16.416], [3.1, 2.09, 23.893], [3.104, 7.342, 23.901], [4.758, 9.198, 17.141], [6.599, 5.97, 22.428], [2.016, 8.924, 16.673], [10.136, 5.334, 18.453], [1.483, 1.039, 18.198], [4.847, 4.858, 22.138], [6.596, 7.342, 23.896], [6.598, 2.091, 23.891], [6.972, 8.994, 19.181], [0.063, 3.389, 18.972], [4.845, 7.383, 21.941], [4.688, 1.252, 17.922], [4.847, 2.132, 21.937], [10.095, 2.089, 23.896], [1.348, 10.107, 22.136], [3.098, 0.721, 22.422], [1.346, 7.385, 21.947], [0.268, 5.643, 16.293], [9.011, 9.846, 19.465], [8.35, 8.635, 23.527], [3.719, 2.761, 16.336], [3.098, 9.783, 23.949], [1.345, 2.134, 21.939], [4.847, 3.383, 23.523], [10.1, 9.782, 23.952], [10.096, 7.34, 23.905], [4.582, 4.96, 19.278], [10.098, 5.973, 22.431], [1.473, 2.198, 19.832], [1.347, 3.385, 23.525], [6.601, 0.72, 22.421], [3.098, 5.973, 22.43], [4.339, 7.402, 16.277], [0.013, 8.758, 19.942], [10.397, 8.274, 14.8], [6.558, 0.975, 20.303], [5.314, 7.917, 19.773], [3.074, 10.255, 17.858], [4.833, 1.933, 19.866], [6.598, 4.531, 23.951], [8.466, 5.538, 14.694], [3.258, 8.79, 19.44], [3.19, 3.363, 19.681], [6.136, 6.176, 20.213], [10.098, 4.53, 23.953], [0.119, 7.978, 16.758], [3.097, 4.531, 23.953], [10.07, 1.466, 16.796], [3.1, 0.847, 20.277], [8.571, 10.234, 13.752], [1.133, 6.82, 18.194], [1.88, 3.57, 16.22], [2.945, 6.007, 15.742], [10.005, 6.46, 13.272], [1.266, 7.442, 12.107], [5.229, 1.6, 11.586], [0.009, 0.689, 14.72], [6.022, 6.569, 15.857], [6.547, 10.481, 17.404], [10.258, 5.955, 20.278], [4.376, 3.255, 14.607], [9.731, 9.629, 17.545], [1.96, 10.034, 14.482], [4.595, 4.133, 17.47], [3.766, 4.987, 13.358], [7.595, 1.721, 12.286], [8.119, 2.741, 19.742]]}, "structure_after_r2SCAN": {"cell_angstrom": [10.5, 10.5, 29.0], "elements": "O Si O O O O Si O O O Si O O Si O O Si Si Si O O Si O O O Si Si O Si O O O Si O O Si Si O O Si O Si O Si O O O O Si Si O O Si O O Si O O Si O O O O O O O Si O O O Si O O O Hf O O O O O Hf O O Hf O O Hf O O O Hf O O O Hf O O O Hf O Hf O O O O O O O O O O O Hf O O Hf Hf Hf O O Hf O O Hf Hf Hf Hf Hf Hf Hf O O O Hf Hf Hf O O O O O O Hf O Pm O Pm O O O Pm O Pm O O Eu O O O Pm O Pm O Eu", "tags": "01001000101100110111010010110011010010011000100000010010000101110110111111221222111211221221211221211122211212222211212222212122211111112111121211111111111111111111", "positions_angstrom": [[7.891, 5.193, 6.186], [8.64, 1.966, 11.071], [6.822, 0.282, 7.916], [1.609, 0.13, 7.866], [1.663, 2.165, 10.05], [0.536, 1.276, 5.745], [8.693, 3.921, 6.85], [8.406, 7.182, 7.887], [3.582, 8.667, 11.596], [0.491, 7.145, 7.779], [8.822, 4.725, 9.935], [7.855, 1.826, 9.678], [2.058, 3.404, 5.236], [9.74, 7.282, 8.826], [9.735, 6.101, 9.984], [6.833, 8.683, 9.879], [4.563, 2.6, 8.124], [2.128, 8.322, 10.97], [1.435, 5.5, 15.26], [7.323, 5.165, 10.237], [5.439, 8.671, 7.619], [10.325, 10.15, 10.128], [3.94, 5.146, 5.097], [1.858, 6.798, 5.506], [2.418, 4.847, 9.435], [4.308, 0.776, 5.796], [5.874, 5.534, 10.826], [1.332, 9.761, 10.623], [6.03, 9.64, 8.77], [7.02, 7.79, 5.713], [5.973, 9.43, 12.397], [8.708, 7.393, 17.009], [7.302, 1.797, 8.182], [9.733, 8.758, 9.537], [4.41, 7.724, 5.351], [0.564, 7.515, 6.183], [6.841, 8.319, 11.482], [9.622, 7.086, 5.555], [4.414, 2.258, 5.047], [2.637, 3.461, 10.275], [9.554, 0.548, 11.32], [1.221, 1.483, 8.668], [6.127, 2.892, 8.222], [3.434, 6.524, 5.833], [4.347, 7.268, 17.911], [3.928, 3.719, 7.17], [5.436, 10.142, 5.438], [4.317, 1.161, 7.388], [8.194, 6.815, 6.307], [3.628, 3.622, 5.581], [8.135, 2.38, 6.898], [5.36, 4.327, 11.73], [0.884, 2.815, 6.165], [3.536, 6.479, 7.443], [10.239, 0.889, 9.044], [1.424, 10.497, 6.244], [8.848, 4.271, 8.411], [2.868, 0.084, 5.508], [5.616, 8.594, 6.002], [9.308, 3.492, 10.928], [0.703, 9.109, 5.926], [6.039, 6.903, 11.71], [2.81, 3.572, 11.824], [5.225, 0.147, 9.806], [10.112, 3.799, 6.077], [4.023, 2.776, 9.63], [3.314, 6.179, 9.024], [1.507, 2.741, 7.681], [4.79, 5.919, 9.66], [8.291, 8.326, 12.174], [4.369, 9.478, 12.748], [2.543, 7.464, 9.644], [7.545, 0.738, 15.266], [3.902, 0.534, 12.751], [9.797, 1.274, 22.024], [8.049, 10.657, 21.737], [9.766, 1.459, 19.92], [6.297, 10.335, 23.549], [8.048, 7.934, 21.545], [8.045, 2.684, 21.538], [1.342, 8.078, 19.533], [2.778, 1.321, 15.716], [2.806, 6.62, 19.955], [4.546, 9.188, 23.126], [8.097, 4.869, 17.486], [8.031, 1.595, 17.936], [1.046, 9.19, 23.13], [1.045, 5.411, 21.74], [1.266, 5.25, 13.675], [4.546, 10.658, 21.735], [8.046, 3.935, 23.124], [5.727, 4.076, 19.395], [8.047, 5.409, 21.738], [3.882, 8.88, 14.167], [7.424, 6.18, 16.078], [2.798, 2.643, 23.494], [2.801, 7.894, 23.502], [4.448, 9.657, 16.932], [6.296, 6.523, 22.029], [1.756, 9.431, 16.323], [9.882, 5.836, 18.057], [1.161, 1.531, 17.792], [4.544, 5.41, 21.738], [6.293, 7.895, 23.497], [6.295, 2.643, 23.492], [6.722, 9.496, 18.809], [-0.214, 3.911, 18.612], [4.542, 7.935, 21.542], [4.388, 1.772, 17.579], [4.544, 2.684, 21.538], [9.793, 2.642, 23.497], [1.046, 10.659, 21.737], [2.796, 1.274, 22.023], [1.043, 7.937, 21.548], [0.096, 6.284, 15.714], [8.727, 10.359, 19.078], [8.048, 9.187, 23.128], [3.451, 3.25, 16.206], [2.795, 10.336, 23.55], [1.043, 2.686, 21.54], [4.545, 3.935, 23.124], [9.798, 10.334, 23.553], [9.794, 7.892, 23.506], [4.3, 5.476, 18.96], [9.796, 6.525, 22.032], [1.163, 2.688, 19.421], [1.044, 3.937, 23.126], [6.298, 1.272, 22.022], [2.795, 6.525, 22.03], [4.071, 7.872, 15.986], [-0.248, 9.26, 19.47], [10.143, 8.752, 14.445], [6.248, 1.488, 19.91], [5.018, 8.456, 19.375], [2.773, 10.751, 17.572], [4.553, 2.468, 19.507], [6.295, 5.083, 23.552], [8.19, 5.854, 14.409], [2.932, 9.278, 19.104], [2.89, 3.859, 19.228], [5.847, 6.734, 19.837], [9.796, 5.082, 23.554], [-0.108, 8.481, 16.401], [2.794, 5.083, 23.554], [9.743, 1.794, 16.392], [2.809, 1.366, 19.866], [8.576, 10.39, 13.572], [0.88, 7.262, 17.785], [1.624, 4.126, 16.113], [2.806, 6.42, 15.341], [9.936, 6.778, 13.256], [1.23, 7.54, 12.006], [5.282, 1.788, 11.469], [-0.13, 1.051, 14.385], [5.798, 7.187, 15.539], [6.285, 10.982, 16.982], [9.972, 6.476, 19.859], [4.159, 3.656, 14.497], [9.451, 10.108, 17.149], [1.874, 10.57, 14.222], [4.437, 4.68, 17.149], [3.575, 5.191, 13.124], [7.544, 1.771, 12.226], [7.88, 3.299, 19.343]]}, "notes_on_the_results": {"known_limit": "Where our DFT code holds a lanthanide's 4f shell in the core, it uses pslibrary's PAW files with an added f projector. That projector was set by agreement with VASP, so a repeat in VASP isn't wholly independent. "}, "run_times": ["melt and quench of 2 cells with the learned potential PET-MAD, 64 runs (164 atoms): 1,916 to 7,999 s each on 4 vCPUs (AMD EPYC, Intel Xeon).", "r²SCAN relaxation in VASP, 128 runs (164 atoms): 861 to 7,116 s each on 16 vCPUs (AMD EPYC, Intel Xeon).", "HSE06 single point in VASP, 4 runs (164 atoms): 1,146 to 2,007 s each on 16 vCPUs (AMD EPYC)."]}